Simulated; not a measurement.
{"formula": "Nd2AuP3", "space_group": "Pnma", "property": "Mössbauer parameters", "of": {"nucleus": "197Au"}, "method": {"name": "r²SCAN", "program": "our DFT code", "known_error": "Those of linear gold(I) were 11 to 38% too small, and those of square-planar gold(III) up to 1.9 mm/s off, most of all where the measured one is near zero."}, "notes": ["Spin–orbit coupling is left out, which can move the gradients at and beside Au. In our tests it moved some heavy elements' by next to nothing, and Bi's in Bi₂Se₃ by over half.", "The remaining notes are on the crystal's structure and ground state.", "A measured crystal that otherwise matches it is reported with a distortion to a lower symmetry, which the calculated one lacks.", "Nd is calculated as trivalent, with its 4f electrons held in the core, so their moment and levels are left out. Its PAW file is pslibrary's, regenerated with an added f projector that was set by agreement with VASP.", "The ground state's values with spin–orbit coupling are our DFT code's without it, plus the changes that VASP finds in r²SCAN, since our DFT code can't add it with our PAW files that hold 4f electrons in the core."], "structure": {"cell": {"a": 7.736, "b": 4.186, "c": 16.295}, "sites": [["Nd", "4c", 0.0938, 0.25, 0.2049], ["Nd", "4c", 0.234, 0.25, 0.4787], ["Au", "4c", 0.4988, 0.25, 0.8544], ["P", "4c", 0.0365, 0.25, 0.9052], ["P", "4c", 0.2024, 0.25, 0.7963], ["P", "4c", 0.3846, 0.25, 0.0903]], "relaxed_in": "r²SCAN", "starting_structure": "a measured one from the Crystallography Open Database"}, "values": {"sites": {"Au": {"isomer_shift_mm_per_s": null, "quadrupole_splitting_mm_per_s": 3.66, "Vzz_1e21_V_per_m2": 33.9, "asymmetry": 0.32, "Vzz_axis": "at 86° to its shortest bond (to P)"}}}, "ground_state": {"method": "r²SCAN", "program": "our DFT code", "energy_above_hull_meV_per_atom": 54, "magnetic_order_without_4f_moments": "none"}, "notes_on_the_results": {"notes": ["The parameters are for atoms at rest. Velocities are for the γ ray of 77.3 keV. The splitting has the sign of eQVzz, for the ground level's tabulated quadrupole moment Q of +547 mb (Stone, IAEA, INDC(NDS)-0833, 2021).", "At Au the isomer shift comes out as +2.14 mm/s.", "By Löwdin's projections in our DFT code, Au's d orbitals hold 9.59 electrons, and dxy + dx²−y² − (dxz + dyz)/2 − dz² is −0.07, with z along the axis of Vzz. These counts move charge from anions to cations, so they compare only between sites with like neighbours, and to about 0.03 electron. A positive imbalance makes Vzz more positive, but uneven p orbitals, which aren't counted, often outweigh it.", "The isomer shift is against a source in Pt, from the density at the nucleus by a straight line that is fitted to the measured shifts of 12 sites. It misses those by nearly a fifth of their range, so the shift isn't given as a value. Any hyperfine field from the 4f moments of Nd is left out.", "The remaining notes are on the crystal's structure and ground state.", "The crystal's relaxation began in space group P2_1/c with 24 atoms in the primitive cell, and ended within 0.03 Å of the higher symmetry of space group Pnma."]}, "run_times": {"this_property": ["Our DFT code, r²SCAN single point with electric field gradients (24 atoms, 360 k-points): 7.8 min on 4 vCPUs (Intel Xeon).", "Our DFT code, r²SCAN single point with electric field gradients on a coarser k-mesh as a check (24 atoms, 180 k-points): 44 s on 4 vCPUs (Intel Xeon).", "Our DFT code, r²SCAN single point (24 atoms, 180 k-points): 22 s on 16 vCPUs (AMD EPYC).", "Together these used 40 vCPU-minutes."]}}